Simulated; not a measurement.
{"formula": "Ba2VS4", "space_group": "P2_1/m", "property": "band gap and magnetic moments under pressure", "method": {"name": "r²SCAN+rVV10, from cells of slightly less and more volume with the shape and atoms relaxed, at 0 K", "program": "dft", "known_error": "In our tests of r²SCAN on nine mostly stiff crystals without moments, the gap's dE/d ln V was on average 1.0 eV from the measured one and its dE/dP 7 meV per GPa, though a soft crystal's error per GPa can be many times that, and those tests say nothing of a magnet's slopes."}, "notes": ["The remaining notes are on the crystal's structure and ground state.", "r²SCAN+rVV10 can choose the wrong magnetic order, or give one to a crystal that really has none."], "caution": "Some of these results are doubtful; see the notes after them.", "structure": {"cell": {"a": 6.695, "b": 6.661, "c": 8.994, "beta": 109.62}, "sites": [["Ba", "2e", 0.194, 0.25, 0.4167], ["Ba", "2e", 0.2929, 0.25, 0.9631], ["V", "2e", 0.704, 0.25, 0.7858], ["S", "2e", 0.858, 0.25, 0.0465], ["S", "2e", 0.9176, 0.25, 0.6438], ["S", "4f", 0.4866, 0.5044, 0.7211]], "relaxed_in": "r²SCAN+rVV10", "starting_structure": "a calculated one from the Alexandria database"}, "values": {"gap_slope_with_pressure_meV_per_GPa": null, "gap_slope_with_log_volume_eV": null, "least_direct_gap_slope_with_log_volume_eV": 2.19, "log_moment_slope_with_log_volume": -0.05, "hydrostatic_bulk_modulus_GPa": 29.0}, "ground_state": {"method": "r²SCAN+rVV10", "program": "dft", "energy_above_hull_meV_per_atom": 17, "band_gap_eV": 0.22, "magnetic_order": "ferromagnetic", "kind_of_order_is_decided_in_this_method": false}, "notes_on_the_results": {"notes": ["With 1% less and more volume (steps of 0.01 in ln V), and the shape and atoms relaxed, in the same magnetic order, the pressure changes by +0.29 and −0.29 GPa, which is a bulk modulus of 29.0 GPa. Each 1% of volume changes a by 0.62%, b by 0.40% and c by −0.11%, and the angles too.", "The r²SCAN+rVV10 gap changes by −27 meV when squeezed and by +18 meV when stretched. Those make no single slope. The squeezed side alone gives a dE/d ln V of 2.71 eV and the stretched side 1.80, and neither counts as a result.", "The least direct gap changes by −22 meV when squeezed and by +22 meV when stretched, so its dE/d ln V is 2.19 eV and its dE/dP is −75.5 meV per GPa.", "The integral of the spin density's size, which is 0.19 μB per atom, changes by +0.07% when squeezed and by −0.04% when stretched, so d ln m/d ln V is −0.05. The net moment doesn't change.", "Its elastic constants didn't settle whether the structure is mechanically stable, and these results are for it with its symmetry kept.", "The remaining notes are on the crystal's structure and ground state.", "The magnetic order is undecided, since an order that lay near or below parallel spins in rougher runs has no final run on this structure.", "A distortion to a lower symmetry strains the crystal by up to 0.3% and shifts atoms by up to 0.02 Å, which is averaged out in the structure that is given.", "Calculated moments can open a gap as narrow as this crystal's in one that is really a metal, as r²SCAN's do in TaSe₂, though a real gap may also be wider."]}, "run_times": {"this_property": ["r²SCAN+rVV10 relaxation in a fixed cell, 11 runs (28 atoms, 64 k-points, spin-polarised): from 71 s (1 step) to 3.9 min (5 steps) on 16 vCPUs (AMD EPYC), summing to 30 min.", "r²SCAN+rVV10 single point, 3 runs (14 atoms, 96 k-points, spin-polarised): 26 to 32 s each on 16 vCPUs (AMD EPYC), summing to 86 s.", "r²SCAN+rVV10 single point with band energies, 3 runs (14 atoms, 96 k-points, spin-polarised): from 51 s (bands at 195 k-points) to 85 s (bands at 196 k-points) on 16 vCPUs, summing to 3.1 min.", "Together these used 9.1 vCPU-hours."]}}